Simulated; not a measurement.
{"formula": "C3H7CdNO6", "space_group": "Pna2_1", "property": "relaxed structure and formation energy", "method": {"name": "r²SCAN+rVV10", "program": "dft", "known_error": "On molecular and organic crystals with hydrogen in our tests, none with a Hubbard U, it put 14 formation energies 0.1 eV per atom below their measured enthalpies, and made volumes 5% too small, on average. Its competing phases and elements may have used any of our builds. Put on one zero, their energies agreed within 0.13 meV per atom in nine of ten, but about one magnetic run in fifty ended in another state."}, "notes": ["The hull is built from a list of measured and predicted phases of these elements, in the same method. Most of those were relaxed by a learned potential and then loosely by DFT, which in a few left the potential's cell as it was.", "The formation energy leaves out zero-point energy, which matters with so much hydrogen, and in our tests those of compounds rich in N–H bonds lay 0.06 to 0.19 eV per atom below their measured enthalpies.", "An organic compound can lie far above the hull and still keep, since its bonds change only over high barriers.", "The groups are judged by their atoms' distances, and leave out bonds to metals.", "A label such as H1 counts that element's sites, in the structure's order.", "The formation energy is relative to N₂ molecules, H₂ molecules, hcp Cd, graphite and O₂ molecules.", "Our list of phases has no other structure of this formula, so none was compared.", "The gap in r²SCAN+rVV10 is typically 20 to 30% too narrow, by our tests."], "structure": {"cell": {"a": 6.931, "b": 9.485, "c": 10.569}, "sites": [["N", "4a", 0.1643, 0.1353, -0.0029], ["H", "4a", 0.0635, 0.2342, 0.3648], ["H", "4a", 0.0225, 0.1092, 0.0177], ["H", "4a", 0.174, 0.1747, 0.9068], ["H", "4a", 0.1269, 0.7655, 0.0703], ["H", "4a", 0.2185, 0.2046, 0.0623], ["H", "4a", 0.2448, 0.0444, 0.0036], ["H", "4a", 0.1974, 0.9753, 0.3414], ["Cd", "4a", 0.0998, 0.4934, 0.2076], ["C", "4a", 0.0538, 0.7936, 0.7982], ["C", "4a", 0.2051, 0.4676, 0.9236], ["C", "4a", 0.2392, 0.7905, 0.1414], ["O", "4a", 0.0273, 0.4672, 0.9061], ["O", "4a", 0.0803, 0.7122, 0.7052], ["O", "4a", 0.1486, 0.9022, 0.8231], ["O", "4a", 0.17, 0.4031, 0.6237], ["O", "4a", 0.2368, 0.2048, 0.7307], ["O", "4a", 0.2151, 0.9582, 0.5312]], "relaxed_in": "r²SCAN+rVV10", "before_relaxation": {"source": "a measured one from the Crystallography Open Database", "space_group": "Pna2_1", "cell": {"a": 6.989, "b": 9.49, "c": 10.834}, "sites": [["N", "4a", 0.1519, 0.1298, 0], ["H", "4a", 0.037, 0.236, 0.3552], ["H", "4a", 0.052, 0.103, 0.0142], ["H", "4a", 0.15, 0.174, 0.9232], ["H", "4a", 0.151, 0.774, 0.0892], ["H", "4a", 0.192, 0.188, 0.0542], ["H", "4a", 0.218, 0.054, 0.0132], ["H", "4a", 0.223, 0.986, 0.3552], ["Cd", "4a", 0.1025, 0.4959, 0.2097], ["C", "4a", 0.0536, 0.7927, 0.7954], ["C", "4a", 0.188, 0.4691, 0.9263], ["C", "4a", 0.241, 0.7941, 0.1478], ["O", "4a", 0.0153, 0.464, 0.9048], ["O", "4a", 0.0712, 0.7112, 0.7058], ["O", "4a", 0.146, 0.9018, 0.8156], ["O", "4a", 0.1675, 0.4042, 0.6312], ["O", "4a", 0.2334, 0.2042, 0.7296], ["O", "4a", 0.2358, 0.9572, 0.5305]]}}, "values": {"formation_energy_eV_per_atom": -0.911, "energy_above_hull_meV_per_atom": 101, "cohesive_energy_eV_per_atom": 4.39, "band_gap_eV": 5.26, "gap_is_direct": true, "least_direct_gap_eV": 5.26, "density_g_per_cm3": 2.54, "volume_Å3_per_atom": 9.65, "magnetic_order": "none", "covalent_groups_of_non_metals_per_formula_unit": {"NH4": 1, "CHO2": 3}, "dimensions_of_bonding": 3, "is_polar": true, "nearest_neighbours_Å": {"N–H": 1.02, "H–C": 1.1, "C–O": 1.25, "Cd–O": 2.29}, "neighbours": {"N": "4 H (1 at 1.02, 2 at 1.03 and 1 at 1.04 Å)", "H1, H4 and H7": "1 C at 1.10 to 1.11 Å", "H2, H3 and H6": "1 N at 1.03 to 1.04 Å, facing 1 O at 1.77 to 1.94 Å (N–H···O 142 to 170°)", "H5": "1 N at 1.02 Å, facing 1 O at 2.06 Å (N–H···O 140°)", "Cd": "6 O at 2.29 to 2.32 Å [CdO₆ octahedron, angles 82 to 102°]", "C1, C2 and C3": "1 H at 1.10 to 1.11 Å and 2 O at 1.25 to 1.27 Å (O–C–O 124 to 127°)", "O1, O2, O3, O4, O5 and O6": "1 C at 1.25 to 1.27 Å and 1 Cd at 2.29 to 2.32 Å (C–O–Cd 115 to 136°)"}, "lowest_mixture_of_other_formulas": [{"formula": "(NH4)2CO3·H2O", "space_group": "Pnma", "share_of_atoms": 0.472, "formation_energy_eV_per_atom": -0.855, "structure_is_from": "OQMD"}, {"formula": "CdCO3", "space_group": "R-3c", "share_of_atoms": 0.278, "formation_energy_eV_per_atom": -1.547, "structure_is_from": "the Materials Project"}, {"formula": "H2O", "space_group": "R-3", "share_of_atoms": 0.167, "formation_energy_eV_per_atom": -1.067, "structure_is_from": "the Materials Project"}, {"formula": "C", "share_of_atoms": 0.083}], "energy_above_that_mixture_meV_per_atom": 101}, "measured": ["Measured at an unlisted temperature: a = 6.989 Å, b = 9.490 Å and c = 10.834 Å (Gómez-Aguirre et al., Inorganic Chemistry, 2015; COD 4342362). The relaxed volume is 3.3% smaller. In the measured cell, the relaxed fractional coordinates put every atom but H within 0.15 Å of its measured place, and every H within 0.28 Å. A measured place of H is often rough, above all where it was found with X-rays, which hardly see H and put it too near the atom that it is bonded to.", "Measured: volume 10.01 Å³/atom (100 K, diffraction).", "Measured: volume 9.98 Å³/atom (293 K, diffraction)."], "notes_on_the_results": {"notes": ["DFT reaches this structure both by itself and after a learned potential has taken the relaxation's first steps. No distortion of lower symmetry was looked for, except any that an order of spins or orbitals brings, so the crystal may be unstable against one.", "The relaxed crystal is itself among the listed phases, one from the Materials Project, and the Materials Project or the COD lists a sample in its space group.", "No moments survive from a start with parallel spins.", "The band gap is direct, at a point near k = (0, 0.18, 0). The valence bands are as high at Γ, to within 0.01 eV. Here k is in the reciprocal axes of the conventional cell."]}, "run_times": {"relaxation_and_ground_state": ["The learned potential PET-MAD, first guess at the structure, which DFT may not use (72 atoms): 29 s on 4 vCPUs (AMD EPYC).", "r²SCAN+rVV10 single point, 2 runs (72 atoms, 16 k-points, spin-polarised): 19 to 22 s each on 16 vCPUs (AMD EPYC).", "r²SCAN+rVV10 relaxation, 4 runs (72 atoms): from 24 s (12 k-points, 7 steps) to 49 s (16 k-points, 10 steps) on 16 vCPUs (AMD EPYC), summing to 2.3 min.", "r²SCAN+rVV10 single point with band energies, 2 runs (72 atoms, 16 k-points): 27 s (bands at 13 k-points) and 41 s (bands at 41 k-points) on 16 vCPUs (AMD EPYC).", "Together these used 68 vCPU-minutes."]}}